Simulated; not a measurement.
{"molecule": "SiPh(OMe)3", "what": "The cross section and rate for the ionisation of trimethoxy(phenyl)silane by electrons, with its polarisability, in the gas", "formula": "C9H14O3Si", "ligands": {"Ph": "phenyl", "OMe": "methoxo"}, "about": "Each species is calculated as one molecule in vacuum, in its lowest form found. Molecules are chosen to fill series, and some have never been made.", "series": ["The ions of MPh(OMe)3, in the gas", "The ions of Si(OMe)3X, in the gas", "The ions of SiPhX3, in the gas", "The ions of SiPh(OMe)ₙ, in the gas"], "method": {"structure": "The lowest form found of the neutral, a singlet, from starts that the learned potential OrbMol-v2 proposed. It was relaxed in ωB97X-D3(BJ), in PySCF.", "cross_section": "The binary-encounter-Bethe (BEB) model of Kim and Rudd (Phys. Rev. A 50, 3954), a formula with no fitted constant, on the binding and kinetic energies of Hartree–Fock orbitals from PySCF 2.15.1. Those are in def2-TZVP. The level with the largest share (99%) of the orbital that ωB97X-D3(BJ)'s ion lacks is moved to ωB97M-V's vertical ionisation energy, as is any that lies above that, and the others keep Hartree–Fock's energies, which are often too deep. The rates depend strongly on those levels, so they're rougher than the peak. It's the total over all the ions that a collision gives, but leaves out excitation followed by autoionisation. Orbitals of like energies are listed together. Atoms beyond Ne have that basis uncontracted, and SBKJC core potentials, after Huo and Kim (Chem. Phys. Lett. 319, 576). Ionisation from those cores is left out.", "on_G₀W₀'s_levels": "The same sum, on ωB97X-D3(BJ)'s orbitals in that basis, with their binding energies from PySCF's G₀W₀ (density-fitted, by analytic continuation), and with no level moved. Each estimates a band of the photoelectron spectrum, without spin–orbit coupling, though beyond about 20 eV a real band often breaks up into satellites. Levels that DFT puts deeper than 40 eV only keep DFT's energies, and are marked so. A level's make-up is Löwdin's, in the free atoms' orbitals.", "dipole_and_polarisability": "ωB97M-V without its VV10 term, in PySCF, with all electrons in x2c-TZVPPall and diffuse functions. The polarisability is the electronic part alone, from the dipole in small static fields."}, "checks_against_measurements": ["On 13 measured peak cross sections of main-group molecules (etchants, CO2 and halides of Si, Ga, Ge and Sn), BEB on Hartree–Fock's levels is off by a mean of 1.54 Å² (20.6%), and it misses the limits that were set beforehand (20% in values, 50% in their differences, and 85% of those with the right sign). Its mean signed error is -9.8%, and its largest is 3.71 Å². Its differences between related molecules are 38% off, and 10 of the 11 that are clearly not zero have the right sign. On those 13, BEB on G₀W₀'s levels is off by 22.7%, and misses the limits too. On 7 more (alcohols, oxides of nitrogen and C2H2), which are too few to judge, the two are off by 12.5% and 20.6%, or 16.1% and 19.5% with a rough value for SiMe4.", "The rates, and the cross sections away from the peak, aren't checked.", "On 240 measured photoelectron bands up to 20 eV, of 50 small closed-shell molecules with no metal (matched in order), G₀W₀ is off by a mean of 0.24 eV (1.6%) and at most 1.0 eV, which passes the limit of 3% that was set beforehand. On 58 measured first bands of closed shells, many with heavy atoms, G₀W₀ is off by a mean of 0.15 eV (1.3%) and at most 0.5 eV, which passes the limit of 3% that was set beforehand. Radicals' aren't checked.", "On 16 measured polarisabilities (of hydrides, halides, three metallocenes and OsO4), ωB97M-V is off by a mean of 0.31 Å³ (3.6%), which passes the limit of 6% that was set beforehand, as do its trends. It had no case like this one, so this counts as unchecked."], "vertical_ionisation_energy_eV": {"ωB97M-V": 9.13, "PBE0-D3(BJ)": 8.99, "r²SCAN-D4": 8.71, "B2GP-PLYP-D3(BJ)": 9.16}, "Hartree–Fock_orbitals_[binding_eV,kinetic_eV,electrons]": [[9.2, 28.2, 4, "moved to the ionisation energy"], [11.8, 47.9, 2], [12.3, 52.8, 4], [12.8, 49.1, 4], [13.3, 39.6, 4], [13.6, 32.1, 2], [13.7, 35.3, 2], [15.1, 35.5, 2], [15.9, 32.6, 2], [16.2, 41.9, 4], [16.6, 39.6, 4], [17.0, 36.7, 6], [17.4, 36.4, 2], [18.0, 41.7, 4], [18.9, 30.9, 2], [19.8, 36.6, 2], [22.3, 38.7, 4], [25.1, 41.2, 6], [27.5, 41.9, 4], [31.2, 39.1, 2], [36.4, 70.7, 4], [37.2, 65.3, 2], [306.1, 435.9, 18], [559.0, 794.4, 6]], "BEB_cross_section_Å²": {"10 eV": 0.31, "12 eV": 1.05, "15 eV": 3.13, "20 eV": 8.18, "30 eV": 16.8, "50 eV": 24.7, "70 eV": 26.8, "100 eV": 26.6, "200 eV": 21.6, "500 eV": 12.9, "1000 eV": 7.89}, "its_peak": {"eV": 80, "Å²": 27.0}, "BEB_rate_coefficient_for_Maxwellian_electrons_m³_per_s": {"kT = 2 eV": {"value": 6.1e-16, "with_the_methods'_highest_and_lowest_ionisation_energies": [5.9e-16, 7.5e-16]}, "kT = 3 eV": {"value": 4.7e-15, "with_the_methods'_highest_and_lowest_ionisation_energies": [4.6e-15, 5.3e-15]}, "kT = 5 eV": {"value": 3.1e-14, "with_the_methods'_highest_and_lowest_ionisation_energies": [3.1e-14, 3.3e-14]}, "kT = 10 eV": {"value": 1.7e-13, "with_the_methods'_highest_and_lowest_ionisation_energies": [1.7e-13, 1.7e-13]}}, "on_G₀W₀'s_levels": {"G₀W₀_levels_[binding_eV,kinetic_eV,electrons,make-up]": [[9.2, 30.9, 4, "96% C 2p"], [10.5, 52.4, 2, "51% O 2p, 31% C 2p"], [10.9, 55.9, 4, "69% O 2p"], [11.4, 52.9, 2, "62% O 2p"], [11.7, 52.4, 2, "59% O 2p"], [12.1, 44.5, 2, "39% O 2p, 29% C 2p"], [12.2, 39.0, 2, "65% C 2p, 28% H 1s"], [12.4, 43.8, 2, "40% C 2p, 29% O 2p"], [12.6, 25.8, 2, "93% C 2p"], [13.8, 36.2, 2, "67% C 2p, 20% H 1s"], [14.4, 33.4, 2, "70% C 2p, 25% H 1s"], [15.0, 37.3, 4, "53% C 2p, 22% O 2p"], [15.2, 40.1, 6, "54% C 2p, 26% O 2p"], [15.6, 34.4, 4, "47% C 2p, 26% H 1s"], [15.9, 35.4, 2, "39% C 2p, 24% O 2p"], [16.5, 42.0, 4, "44% O 2p, 32% C 2p"], [17.2, 32.8, 2, "47% C 2p, 21% H 1s"], [17.9, 35.0, 2, "42% C 2p, 22% O 2p"], [19.5, 39.4, 4, "50% C 2p, 30% C 2s"], [22.5, 42.9, 6, "38% C 2s, 30% H 1s"], [23.4, 42.6, 4, "59% C 2s, 27% C 2p"], [26.3, 39.7, 2, "72% C 2s"], [30.8, 70.9, 4, "66% O 2s"], [31.6, 64.7, 2, "63% O 2s"], [280.0, 435.5, 18, "99% C 1s", "DFT's"], [522.7, 793.8, 6, "100% O 1s", "DFT's"]], "BEB_cross_section_Å²": {"10 eV": 0.251, "12 eV": 1.28, "15 eV": 4.19, "20 eV": 10.7, "30 eV": 20.5, "50 eV": 29.0, "70 eV": 31.0, "100 eV": 30.4, "200 eV": 24.4, "500 eV": 14.5, "1000 eV": 8.82}, "its_peak": {"eV": 77, "Å²": 31.1}, "BEB_rate_coefficient_for_Maxwellian_electrons_m³_per_s": {"kT = 2 eV": 7.5e-16, "kT = 3 eV": 6e-15, "kT = 5 eV": 3.9e-14, "kT = 10 eV": 2.1e-13}, "agreement": "Its first level, at 9.21 eV, is 1% above ωB97M-V's vertical ionisation energy. Its peak is 15% above that on Hartree–Fock's levels, and its rate at kT = 3 eV is 28% above theirs."}, "in_ωB97M-V": {"dipole_moment_D": 0.97, "mean_polarisability_Å³": 20.9}, "atoms_in_ωB97X-D3(BJ)_Å": "Si 0.000 0.000 0.000; C 0.718 0.386 2.708; C 1.124 1.123 3.823; C 1.410 2.483 3.690; C 1.292 3.102 2.443; C 0.882 2.362 1.332; C 0.588 0.994 1.448; H 0.505 -0.682 2.819; H 1.220 0.635 4.797; H 1.730 3.063 4.560; H 1.522 4.166 2.336; H 0.794 2.848 0.356; C -2.357 -0.858 0.930; O -1.624 -0.162 -0.064; H -3.425 -0.811 0.671; H -2.218 -0.396 1.924; H -2.049 -1.915 0.984; C 0.070 0.368 -2.645; O 0.477 0.782 -1.350; H 0.362 -0.678 -2.841; H -1.022 0.456 -2.763; H 0.563 1.015 -3.386; C 1.988 -1.785 0.122; O 0.594 -1.529 0.092; H 2.464 -1.508 -0.834; H 2.141 -2.862 0.292; H 2.486 -1.225 0.933", "run_times": ["ωB97X-D3(BJ) relaxations of a neutral species, with its vibrations, and its single points in four functionals and with spin–orbit coupling, and its ions at that structure, its Hartree–Fock orbitals and its dipole in small fields, in PySCF (27 atoms): 1,478 s on 16 vCPUs (AMD EPYC).", "ωB97X-D3(BJ) single points of a neutral and its cation, with the neutral's Hartree–Fock orbitals and G0W0 levels, in PySCF (27 atoms): 253 s on 16 vCPUs (AMD EPYC)."]}